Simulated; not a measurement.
{"formula": "TlFeBr3", "space_group": "Pnma", "property": "relaxed structure and formation energy", "method": {"name": "r²SCAN+U+rVV10 (U = 2.5 eV on Fe)", "program": "our DFT code", "known_error": "On oxides and halides with a U in our tests, it missed measured formation enthalpies by 0.03 eV per atom and volumes by 2% on average. Its competing phases and elements may have used one too. Put on one zero, their energies agreed within 0.13 meV per atom in nine of ten, but about one magnetic run in fifty ended in another state."}, "notes": ["A learned potential took the relaxation's first steps, and DFT finished it. No distortion of lower symmetry was looked for, except any that an order of spins or orbitals brings, so the crystal may be unstable against one.", "The values with spin–orbit coupling rest on a further run, with no atom moved and the spins started along c. All the others leave it out. In our tests on six compounds, our DFT code and VASP differed by 0.01 eV per atom on average in the coupling's effect on the formation energy.", "The hull is built from a list of measured and predicted phases of these elements, in the same method. Most of those were relaxed by a learned potential and then loosely by DFT, which in a few left the potential's cell as it was.", "The energies of the metals with a U, and of O₂, F₂ and Cl₂, each have a shift that is fitted to measured formation enthalpies.", "A label such as Br1 counts that element's sites, in the structure's order.", "The formation energy is relative to hcp Tl, Fe's fitted energy and solid Br₂.", "In our tests on five chlorides and bromides, the gap in r²SCAN with a U was up to 1.5 eV too narrow.", "With spin–orbit coupling a gap in r²SCAN+U+rVV10 is usually too narrow, so it needn't be nearer the real one than the gap without.", "r²SCAN+U+rVV10 can choose the wrong magnetic order, or give one to a crystal that really has none."], "caution": "Some of these results are doubtful; see the notes after them.", "structure": {"cell": {"a": 9.253, "b": 3.98, "c": 14.958}, "sites": [["Tl", "4c", 0.0574, 0.25, 0.1717], ["Fe", "4c", 0.3398, 0.25, 0.9464], ["Br", "4c", 0.2252, 0.25, 0.7929], ["Br", "4c", 0.3256, 0.25, 0.5041], ["Br", "4c", 0.4743, 0.25, 0.1015]], "relaxed_in": "r²SCAN+U+rVV10 (U = 2.5 eV on Fe)", "before_relaxation": {"source": "a calculated one from the Materials Project", "space_group": "Pnma", "cell": {"a": 9.428, "b": 3.985, "c": 15.383}, "sites": [["Tl", "4c", 0.0572, 0.25, 0.1725], ["Fe", "4c", 0.3431, 0.25, 0.9464], ["Br", "4c", 0.2277, 0.25, 0.7969], ["Br", "4c", 0.3197, 0.25, 0.5022], ["Br", "4c", 0.4785, 0.25, 0.0981]]}}, "values": {"formation_energy_eV_per_atom": -0.907, "energy_above_hull_meV_per_atom": 0, "band_gap_eV": 2.83, "gap_is_direct": false, "least_direct_gap_eV": 2.94, "density_g_per_cm3": 6.03, "volume_Å3_per_atom": 27.54, "magnetic_order": "antiferromagnetic", "kind_of_order_is_decided_in_this_method": true, "net_moment_μB_per_formula_unit": 0.0, "formation_energy_with_spin_orbit_eV_per_atom": -0.869, "band_gap_with_spin_orbit_eV": 2.57, "dimensions_of_bonding": 3, "is_polar": false, "nearest_neighbours_Å": {"Fe–Br": 2.53, "Tl–Br": 3.33}, "neighbours": {"Tl": "8 Br at 3.33 to 3.48 Å [1 more Br at 4.00 Å]", "Fe": "6 Br at 2.53 to 2.73 Å [FeBr₆ octahedron, angles 84 to 97°]", "Br1": "1 Fe at 2.53 Å and 4 Tl (2 at 3.33 and 2 at 3.36 Å)", "Br2": "2 Fe at 2.66 Å (97° apart) and 3 Tl (2 at 3.38 and 1 at 3.39 Å)", "Br3": "3 Fe (1 at 2.63 and 2 at 2.73 Å) and 1 Tl at 3.48 Å"}, "shortest_distances_of_other_pairs_Å": {"Fe–Fe": 3.91, "Tl–Tl": 3.98}, "lowest_mixture_of_other_formulas": [{"formula": "FeBr2", "space_group": "P-3m1", "share_of_atoms": 0.6, "formation_energy_eV_per_atom": -0.838, "structure_is_from": "the Materials Project"}, {"formula": "TlBr", "space_group": "Pm-3m", "share_of_atoms": 0.4, "formation_energy_eV_per_atom": -0.954, "structure_is_from": "the Materials Project"}], "energy_above_that_mixture_meV_per_atom": -22}, "notes_on_the_results": {"notes": ["Through its 8 Br, Tl shares faces with 2 Tl, edges with 4 Tl and 5 Fe, and corners with 4 Tl and 3 Fe. Through its 6 Br, Fe shares edges with 5 Tl and 4 Fe, and corners with 3 Tl.", "Another structure of this formula, one from the Materials Project in space group Cc, lies 30 meV per atom above the crystal.", "Occupations of the d shells' natural orbitals, out of 1 for each spin, with U = 2.5 eV on Fe: Fe, majority 1.00 × 5 and minority 0.99, 0.16, 0.08, 0.03 × 2.", "The electrons with a U may settle in several states, and this is the lowest that a search found in this cell.", "The band gap is indirect, from a point near k = (0.11, 0, 0) to the zone-boundary point k = (0, 0.5, 0). The least direct gap lies at Γ. Here k is in the reciprocal axes of the conventional cell."]}, "run_times": {"relaxation_and_ground_state": ["Our DFT code, r²SCAN+U+rVV10 single point, 9 runs (20 atoms): from 12 s (20 k-points, light settings) to 55 s (20 k-points, spin-polarised, light settings) on 4 vCPUs (AMD EPYC), summing to 4.8 min.", "Our DFT code, r²SCAN+U+rVV10 single point, 8 runs (spin-polarised, light settings): from 14 s (20 atoms, 20 k-points) to 32 s (40 atoms, 10 k-points) on 16 vCPUs (AMD EPYC), summing to 3.0 min.", "Our DFT code, r²SCAN+U+rVV10 search for the lowest filling of the orbitals, 2 runs (20 atoms, 6 k-points, spin-polarised, light settings): 46 s to 3.2 min each on 4 vCPUs (AMD EPYC).", "Our DFT code, r²SCAN+U+rVV10 relaxation, 4 runs (20 atoms, spin-polarised): from 36 s (72 k-points, 2 steps) to 80 s (72 k-points, 3 steps) on 16 vCPUs (AMD EPYC), summing to 3.4 min.", "Our DFT code, r²SCAN+U+rVV10 single point with band energies, 4 runs (20 atoms, spin-polarised): from 17 s (12 k-points, bands at 11 k-points) to 52 s (72 k-points, bands at 48 k-points) on 16 vCPUs (AMD EPYC), summing to 2.0 min.", "Our DFT code, r²SCAN+U+rVV10+SOC single point with band energies, 2 runs (20 atoms, 12 k-points): 2.6 min (bands at 11 k-points) and 20 min (with a search for the band edges over many further k-points) on 16 vCPUs (AMD EPYC).", "Together these used 9.0 vCPU-hours."]}}